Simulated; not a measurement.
{"formula": "RbCrSnO4", "space_group": "Pm", "property": "Bader charges", "method": {"name": "r²SCAN+U (U = 1 eV on Cr), with Bader's analysis of the density", "program": "our DFT code", "known_error": "In our tests on over 100 crystals, our DFT code's and VASP's mean charges of an element differed by 0.01 e in the median, and by about 0.3 e at most, in perchlorates, where our DFT code's match a calculation with all the electrons."}, "notes": ["A Bader charge is not an oxidation state: in a salt it's usually smaller, and in an alloy it also counts how the atoms share the space.", "Our own script averages the atoms' charges, and gives any maximum of the density on a bond between two like atoms of a non-metal or metalloid to those atoms.", "The values leave out spin–orbit coupling.", "The remaining notes are on the crystal's structure and ground state.", "In our tests on oxides, the gap in r²SCAN with a U missed measured ones by 0.5 eV on average, and was about as often too wide as too narrow.", "r²SCAN+U can choose the wrong magnetic order, or give one to a crystal that really has none."], "values": {"mean_charges_e": {"Rb": 0.87, "Cr": 1.84, "Sn": 2.49, "O": -1.3}, "mean_basin_volumes_Å3": {"Rb": 24.7, "Cr": 8.1, "Sn": 10.3, "O": 14.9}}, "structure": {"cell": {"a": 5.263, "b": 3.136, "c": 6.828, "beta": 104.09}, "sites": [["Rb", "1a", 0, 0, 0], ["Cr", "1a", 0.1417, 0, 0.507], ["Sn", "1b", 0.6367, 0.5, 0.4932], ["O", "1a", 0.5216, 0, 0.6562], ["O", "1a", 0.7659, 0, 0.3404], ["O", "1b", 0.0254, 0.5, 0.6542], ["O", "1b", 0.2458, 0.5, 0.3501]], "relaxed_in": "r²SCAN+U (U = 1 eV on Cr)", "starting_structure": "a calculated one, made by putting other elements into a structure from the Materials Project or the Crystallography Open Database and relaxing it with the learned potential PET-OMat"}, "ground_state": {"method": "r²SCAN+U", "program": "our DFT code", "energy_above_hull_meV_per_atom": 4, "magnetic_order": "antiferromagnetic"}, "notes_on_the_results": {"notes": ["The basins leave out 6% of the cell, where the density is under 0.001 electrons per bohr³."]}, "run_times": {"this_property": ["Our DFT code, r²SCAN+U single point with Bader charges (14 atoms, 168 k-points, spin-polarised): 35 s on 16 vCPUs (Intel Xeon)."]}}